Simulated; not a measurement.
{"formula": "V2MoSiO6", "space_group": "P1", "property": "magnetocrystalline anisotropy and orbital moments", "method": {"name": "r²SCAN with spin–orbit coupling, in the projected form, by second variation, without the spins' canting", "program": "our DFT code", "known_error": "Our tests hardly cover such a crystal, and so don't give its error. r²SCAN has no unique form for spins that can tilt. On 60 random magnets with small cells, in our DFT code but with older PAW data and coarser k-meshes, the spin–orbit part in its multicollinear form, which we trust less, differed from the projected form's by a median of 21%, and had the other sign for 6."}, "notes": ["In the calculated order, spins are opposed in all of the Mo–V2 pairs at 2.68 Å and in all of the Mo–V1 pairs at 2.87 Å. An element's sites are numbered as they come in the structure. The real crystal's pattern can be another.", "The anisotropy field is 2K/M, the magnetic hardness is √(K/μ₀M²), and the bound on the energy product is for a coercivity as large as that field.", "With 4d and 5d ions we have set three insulators against measurements, whose sizes are uncertain by a factor of two or three. For SrRu₂O₆ and NaOsO₃ r²SCAN gave the measured easy axis, but a smaller size, by up to about five times, or fifteen with canting left out. For (NH₄)₂ReF₆, with rubidium standing in for its ammonium, it gave about twice the size that a powder's susceptibility suggests, and the other sign.", "The anisotropy is for 0 K, and includes the dipolar energy. We haven't tested the orbital moments against measurements.", "The remaining notes are on the crystal's structure and ground state.", "In r²SCAN+U, our DFT code puts Mo₂O₃, of which our lists have no measured sample, 0.2 eV per Mo below a mixture of Mo and MoO₂, with the metal at its fitted energy. VASP, whose U acts on other orbitals, puts it 0.1 eV above. So the energy of a reaction in which trivalent Mo changes its valence is unsure by a few tenths of an eV per Mo, which can bear on the energy above the hull.", "The gap in r²SCAN+U may be too narrow, but a U on Mo or W can also open a gap in a crystal that is really a metal.", "r²SCAN+U can choose the wrong magnetic order, or give one to a crystal that really has none."], "caution": "Some of these results are doubtful; see the notes after them.", "structure": {"cell": {"a": 4.942, "b": 4.96, "c": 5.446, "alpha": 90.57, "beta": 116.69, "gamma": 118.88}, "sites": [["V", "1a", 0, 0, 0], ["V", "1a", 0.0035, 0.5105, 0.5127], ["Mo", "1a", 0.3901, 0.6945, 0.0889], ["Si", "1a", 0.3893, 0.1927, 0.5858], ["O", "1a", 0.2149, 0.3947, 0.3304], ["O", "1a", 0.2258, 0.286, 0.7771], ["O", "1a", 0.4897, 0.9409, 0.7787], ["O", "1a", 0.5035, 0.1057, 0.3319], ["O", "1a", 0.8311, 0.5415, 0.7751], ["O", "1a", 0.9332, 0.8231, 0.3318]], "relaxed_in": "r²SCAN+U (U = 1 eV on V and 2.7 eV on Mo)", "starting_structure": "a calculated one from the Alexandria database"}, "values": {"anisotropy_constant_MJ_per_m3": 0.31, "anisotropy_energy_meV_per_magnetic_atom": 0.064, "easy_axis": "[1 −0.70 0.03]", "hard_axis": "[0.94 0.67 1]", "direction_is_clear_of_the_known_error": null, "anisotropy_field_T": 3.3, "magnetic_hardness_parameter": 2.67, "bound_on_the_energy_product_kJ_per_m3": 11, "spin_magnetisation_T": 0.23, "orbital_moments_μB": {"spins along [1 −0.70 0.03]": {"V1": -0.025, "V2": -0.035, "Mo": -0.048, "O1": 0.002}, "spins along [0.76 1 −0.41]": {"V1": -0.024, "V2": -0.023, "Mo": -0.045, "O1": -0.001}}}, "ground_state": {"method": "r²SCAN+U", "program": "our DFT code", "energy_above_hull_meV_per_atom": 107, "magnetic_order": "ferrimagnetic"}, "notes_on_the_results": {"notes": ["These values may be far off, even in sign, since it is an insulator whose V has 2 of one spin's d orbitals, and none of the other's, over 80% full.", "Spin–orbit coupling is added to the collinear state by second variation. In r²SCAN the spin moments within atomic spheres are V1 1.93, V2 1.43, Mo −1.39, O1 −0.04, O6 −0.04 μB. This calculation leaves out the U, so its moments and gap differ from the ground state's. The magnetic atoms are taken to be those of V1, V2 and Mo. Without spin–orbit coupling, and on a rough k-mesh, the gap is about 0.3 eV.", "The easiest direction comes out as [1 −0.70 0.03]. Spins along [0.76 1 −0.41] cost 0.064 meV per magnetic atom more, and along [0.94 0.67 1], the hardest, 0.142. The barrier between the first two is K = 0.307 MJ/m³, to within about 0.007 from the k-points and their smearing. In our tests on insulators semilocal functionals have missed by as much as this K, so which direction is easiest is in some doubt.", "In meV per magnetic atom, the energy along [0.76 1 −0.41] less that along [1 −0.70 0.03] is made of +0.064 from spin–orbit coupling in second variation and +0.000 from the dipolar fields between the atoms (without a sample's shape). Half the change in each element's spin–orbit energy is V +0.029, Mo +0.035, Si +0.000, O +0.001. That splits what two elements cause together equally between them, and would add up to the first part if second order were exact.", "Orbital moments are means over a site's atoms, projected on orthogonalised (Löwdin) atomic orbitals, in second variation, and positive where parallel to the atom's spin.", "The dipolar part is summed over the spin density of the run without spin–orbit coupling. It leaves out each atom's field on itself, taking an atom to be all the points that lie nearest to it. With touching spheres as the atoms, it would be +0.001 meV per magnetic atom, in place of +0.000.", "In its projected form, r²SCAN sees the spin density only along the direction that is being tested, so a tilt of the spins away from that direction has no exchange field. Symmetry lets the spins cant when they lie along some of these directions. The projected form leaves out the energy of that canting, which can exceed the whole anisotropy, and reverse its sign. Second variation in the multicollinear form, which includes canting but can also give an ion a false anisotropy, above all one of spin ½, would make the whole energy along [0.76 1 −0.41] less that along [1 −0.70 0.03] +0.045 meV per magnetic atom, in place of +0.064.", "The finest k-mesh has 1,440 points, with a smearing of 0.05 eV. The directions are compared by their free energies at that smearing. The PAW data and the cutoff, of 594 eV, are the defaults of our DFT code.", "The remaining notes are on the crystal's structure and ground state.", "The lowest calculated mixture of competing phases rests on the fitted energy of Mo, with which that metal's compounds are usually off by 0.1 eV for each of its atoms, and seldom by over 0.3. Alloys and other metal-rich compounds of Mo are left out in r²SCAN+U, and one of them might lower the mixture."]}, "run_times": {"this_property": ["Our DFT code, r²SCAN single point (10 atoms, 180 k-points, spin-polarised): 54 s on 4 vCPUs (Intel Xeon).", "NumPy and SciPy, dipolar sum over the spin density: 6 s on 4 vCPUs (Intel Xeon).", "Our DFT code, r²SCAN single point with force-theorem magnetic anisotropy, continued from the converged state, 2 runs (10 atoms, 180 k-points, 1,440-point k-mesh for the non-self-consistent bands, spin-polarised): 7.0 to 7.3 min each on 4 vCPUs (Intel Xeon).", "Together these used 62 vCPU-minutes."]}}